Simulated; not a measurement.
{"formula": "Ce2CoIn8", "space_group": "P4/mmm", "property": "a calculation that gave no result", "of": {"calculation": "a slab", "settings": {"faces": 3, "most_electrons": 2100, "hybrid_electrons": 1200, "states": true, "thickness": 12, "hybrid": false}, "face": "(1 1 1)", "cut": "1 of 2"}, "method": {"name": "a slab, for the crystal as relaxed in r²SCAN", "program": "dft"}, "notes": ["The remaining notes are on the crystal's structure and ground state.", "r²SCAN leaves the 4f electron of trivalent Ce at the Fermi level, which can make an insulator a metal. A partly filled 4f shell has several states in r²SCAN, and a calculation can end in one that is up to 0.1 eV per atom above the lowest.", "r²SCAN can give a metal moments that are too large, or that the real one lacks, and can choose the wrong order."], "caution": "Some of these results are doubtful; see the notes after them.", "structure": {"cell": {"a": 4.657, "c": 12.237}, "sites": [["Ce", "2g", 0, 0, 0.3044], ["Co", "1a", 0, 0, 0], ["In", "2e", 0, 0.5, 0.5], ["In", "2h", 0.5, 0.5, 0.3064], ["In", "4i", 0, 0.5, 0.1174]], "relaxed_in": "r²SCAN", "starting_structure": "a measured one from the Crystallography Open Database"}, "ground_state": {"method": "r²SCAN", "program": "dft", "energy_above_hull_meV_per_atom": 0, "magnetic_order": "antiferromagnetic"}, "notes_on_the_results": {"notes": ["Those differ slightly, which adds to the error of any difference between the runs, and can by itself fail a check.", "The slab of (1 1 1) gave no values. A run needed more time or memory than it was given."]}, "run_times": {"this_calculation": ["The learned potential PET-OMat, first guess at the structure, which DFT may not use (22 atoms): 10 s on 4 vCPUs (AMD EPYC).", "The learned potential PET-OMat, screening and relaxations of candidate slabs, 3 runs (at most 96 atoms): from 34 s (1 face) to 3.2 min (9 faces) on 16 vCPUs, summing to 5.7 min.", "r²SCAN relaxation in a fixed cell, unfinished, 2 runs (88 atoms, 12 k-points, spin-polarised, cell with vacuum): 5.0 h each on 32 vCPUs (AMD EPYC).", "r²SCAN relaxation in a fixed cell, with its SCF unconverged (88 atoms, 12 k-points, spin-polarised, cell with vacuum): 47 min on 32 vCPUs (Intel Xeon).", "r²SCAN relaxation in a fixed cell, with its SCF unconverged (44 atoms, 18 k-points, spin-polarised, cell with vacuum): 45 min on 16 vCPUs (AMD EPYC).", "r²SCAN relaxation in a fixed cell, out of memory (88 atoms, 12 k-points, spin-polarised, cell with vacuum): 5 s on 32 vCPUs (AMD EPYC).", "r²SCAN relaxation in a fixed cell, 3 runs (spin-polarised, cell with vacuum): from 11 min (22 atoms, 36 k-points, 4 steps) to 2.6 h (66 atoms, 12 k-points, 5 steps) on 16 vCPUs (AMD EPYC), summing to 3.8 h.", "r²SCAN relaxation in a fixed cell (44 atoms, 18 k-points, spin-polarised, cell with vacuum, 6 steps): 2.7 h on 32 vCPUs (AMD EPYC).", "r²SCAN single point, 2 runs (spin-polarised, cell with vacuum): 7.0 min (22 atoms, 81 k-points) and 55 min (44 atoms, 45 k-points) on 16 vCPUs (AMD EPYC).", "r²SCAN single point, 2 runs (spin-polarised): 47 s (22 atoms, 486 k-points) and 1.9 min (44 atoms, 270 k-points) on 16 vCPUs.", "r²SCAN single point, with its SCF unconverged, 2 runs (66 atoms, 30 k-points, spin-polarised, cell with vacuum): 78 min to 1.7 h each on 32 vCPUs (AMD EPYC).", "r²SCAN single point, out of memory (66 atoms, 30 k-points, spin-polarised, cell with vacuum): 5 s on 32 vCPUs (AMD EPYC).", "Together these used 621 vCPU-hours."]}}